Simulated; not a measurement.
{"formula": "NaSm3Ti2Sb2O14", "space_group": "C2/m", "property": "effective masses", "method": {"name": "r²SCAN without spin–orbit coupling or phonons, as the bare bands' conductivity masses, averaged over each edge's carriers at 300 K", "program": "Our DFT code and BoltzTraP2 26.3.1", "known_error": "We have no test with 4f electrons in the core, and in our tests against HSE06 with spin–orbit coupling, r²SCAN's mean masses were 8% off for the electrons of 12 semiconductors and 13% off for the holes of nine, which were mostly too light."}, "notes": ["A carrier's mass is the harmonic mean over directions.", "The distance to the next band is the least at one k-point, among the states within 0.1 eV of the edge.", "A density-of-states mass gives the effective density of states at 300 K, and can lie under the conductivity mass where a band isn't parabolic.", "Spin–orbit coupling on its heavy atoms can change the masses markedly.", "Real 4f levels, which are left out, can lie within the gap, and then take the place of a band edge.", "The remaining notes are on the crystal's structure and ground state.", "Sm is calculated as trivalent, with its 4f electrons held in the core, so their moment and levels are left out. Its PAW file is pslibrary's, regenerated with an added f projector that was set by agreement with VASP.", "Sm's empty 4f level may really lie below the conduction band, and narrow the gap.", "The gap in r²SCAN is usually too narrow, unless a real 4f level lies inside it.", "The ground state's values with spin–orbit coupling are our DFT code's without it, plus the changes that VASP finds in r²SCAN, since our DFT code can't add it with our PAW files that hold 4f electrons in the core."], "structure": {"cell": {"a": 12.502, "b": 7.36, "c": 7.217, "beta": 124.5}, "sites": [["Na", "2a", 0, 0, 0], ["Sm", "2c", 0, 0, 0.5], ["Sm", "4e", 0.25, 0.25, 0], ["Ti", "2b", 0, 0.5, 0], ["Ti", "2d", 0, 0.5, 0.5], ["Sb", "4f", 0.25, 0.25, 0.5], ["O", "4i", 0.1284, 0, 0.8736], ["O", "4i", 0.1738, 0, 0.4286], ["O", "4i", 0.4292, 0, 0.1819], ["O", "8j", 0.1235, 0.2999, 0.5756], ["O", "8j", 0.1297, 0.3092, 0.1797]], "relaxed_in": "r²SCAN", "starting_structure": "a calculated one from the Alexandria database"}, "values": {"electron_mass_mₑ": 2.2, "electron_masses_by_direction_mₑ": {"at 14° from the normal to the bc plane": 1.8, "along b": 2.1, "at 14° from c": 2.9}, "electron_density_of_states_mass_mₑ": 1.8, "effective_density_of_conduction_states_at_300_K_per_cm3": 6.2e+19, "conduction_bottom_at": "Γ", "distance_to_the_next_conduction_band_eV": 0.25, "hole_mass_mₑ": 1.6, "hole_masses_by_direction_mₑ": {"along b": 1.1, "at 20° from the normal to the ab plane": 1.1, "along [10−1]": 44}, "hole_density_of_states_mass_mₑ": 3.9, "effective_density_of_valence_states_at_300_K_per_cm3": 1.9e+20, "valence_top_at": "Γ", "distance_to_the_next_valence_band_eV": 0.0}, "ground_state": {"method": "r²SCAN", "program": "our DFT code", "energy_above_hull_meV_per_atom": 0, "magnetic_order_without_4f_moments": "none"}, "run_times": {"this_property": ["Our DFT code, r²SCAN single point with band energies, 5 runs (22 atoms, 45 k-points): from 12 s (bands at 57 k-points) to 24 s (bands at 320 k-points) on 16 vCPUs, summing to 89 s.", "BoltzTraP2, band interpolation and Boltzmann transport (22 atoms, 6 bands, 566 irreducible k-points): 6 s on 4 vCPUs (AMD EPYC).", "Together these used 24 vCPU-minutes."]}}